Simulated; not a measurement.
{"formula": "BaCoTaO5", "space_group": "C2/c", "property": "altermagnetism and spin splitting", "method": {"name": "r²SCAN+U (U = 2.3 eV on Co)", "program": "dft", "known_error": "Its classing of a given order agreed with a second analysis for all 137 antiferromagnets in our tests, so it is as sure as the calculated order and structure."}, "notes": ["The values leave out spin–orbit coupling.", "The remaining notes are on the crystal's structure and ground state.", "In our tests on oxides, the gap in r²SCAN with a U missed measured ones by 0.5 eV on average, and was about as often too wide as too narrow.", "r²SCAN+U can choose the wrong magnetic order, or give one to a crystal that really has none."], "structure": {"cell": {"a": 6.89, "b": 9.598, "c": 7.521, "beta": 111.81}, "sites": [["Ba", "4e", 0, 0.3307, 0.25], ["Co", "4e", 0, 0.6843, 0.25], ["Ta", "4a", 0, 0, 0], ["O", "4e", 0, 0.0562, 0.25], ["O", "8f", 0.0826, 0.1932, 0.5967], ["O", "8f", 0.1994, 0.438, 0.9126]], "relaxed_in": "r²SCAN+U (U = 2.3 eV on Co)", "starting_structure": "a calculated one from the Alexandria database"}, "values": {"is_altermagnet": false, "largest_spin_moment_within_a_sphere_μB": 2.85}, "ground_state": {"method": "r²SCAN+U", "program": "dft", "energy_above_hull_meV_per_atom": 82, "magnetic_order": "antiferromagnetic"}, "notes_on_the_results": {"notes": ["In the calculated order, spins are parallel out to 4.24 Å, and opposed in all of the Co–Co pairs at 5.16 Å and in all at 5.91 Å. The real crystal's pattern can be another.", "It isn't an altermagnet, since a translation takes one spin's atoms to the other's, which makes the two spins' bands the same at every k-point. None of the orders that were searched is one."]}}